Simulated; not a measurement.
{"formula": "K4Ni3F10", "space_group": "I4/mmm", "property": "relaxed structure and formation energy", "method": {"name": "r²SCAN+U (U = 2.4 eV on Ni)", "program": "dft", "known_error": "On oxides and halides with a U in our tests, it missed measured formation enthalpies by 0.03 eV per atom and volumes by 1% on average. Its competing phases and elements may have used any of our builds. Put on one zero, their energies agreed within 0.13 meV per atom in nine of ten, but about one magnetic run in fifty ended in another state."}, "notes": ["A learned potential took the relaxation's first steps, and DFT finished it. No distortion of lower symmetry was looked for, except any that an order of spins or orbitals brings, so the crystal may be unstable against one.", "The hull is built from a list of measured and predicted phases of these elements, in the same method. Most of those were relaxed by a learned potential and then loosely by DFT, which in a few left the potential's cell as it was.", "The energies of the metals with a U, and of O₂, F₂ and Cl₂, each have a shift that is fitted to measured formation enthalpies.", "In our tests on fluorides of Cr and Co, the method favoured the metal's higher valence by about 0.2 eV per metal atom, which bears on the energy above the hull.", "A label such as K1 counts that element's sites, in the structure's order.", "The formation energy is relative to bcc K, Ni's fitted energy and F₂'s fitted energy.", "Our list of phases has no other structure of this formula, so none was compared.", "Its gap is called direct or indirect in the zone of the magnetic cell, which is twice as large as the crystal's primitive cell and folds its bands.", "In our tests on five chlorides and bromides, the gap in r²SCAN with a U was up to 1.5 eV too narrow. We have tested no fluoride, whose gap may be several eV too narrow.", "r²SCAN+U can choose the wrong magnetic order, or give one to a crystal that really has none."], "values": {"formation_energy_eV_per_atom": -2.713, "energy_above_hull_meV_per_atom": 0, "band_gap_eV": 5.13, "gap_is_direct": false, "least_direct_gap_eV": 5.16, "density_g_per_cm3": 3.7, "volume_Å3_per_atom": 13.78, "magnetic_order": "antiferromagnetic", "kind_of_order_is_decided_in_this_method": true, "net_moment_μB_per_formula_unit": 0.0, "dimensions_of_bonding": 3, "is_polar": false, "nearest_neighbours_Å": {"Ni–F": 1.99, "K–F": 2.62}, "neighbours": {"K1": "9 F (1 at 2.62, 4 at 2.75 and 4 at 2.84 Å)", "K2": "12 F (4 at 2.83 and 8 at 2.84 Å) [KF₁₂ cuboctahedron]", "Ni1 and Ni2": "6 F at 1.99 to 2.02 Å [NiF₆ octahedron]", "F1, F2 and F4": "2 Ni at 2.01 to 2.02 Å (178 to 180° apart) and 4 K at 2.75 to 2.84 Å", "F3": "1 Ni at 1.99 Å and 5 K (1 at 2.62 and 4 at 2.84 Å)"}, "shortest_distances_of_other_pairs_Å": {"K–Ni": 3.39, "K–K": 3.89}, "lowest_mixture_of_other_formulas": [{"formula": "K3Ni2F7", "space_group": "I4/mmm", "share_of_atoms": 0.706, "formation_energy_eV_per_atom": -2.728, "structure_is_from": "the Materials Project"}, {"formula": "KNiF3", "space_group": "Pm-3m", "share_of_atoms": 0.294, "formation_energy_eV_per_atom": -2.675, "structure_is_from": "the Materials Project"}], "energy_above_that_mixture_meV_per_atom": 0}, "structure": {"cell": {"a": 4.015, "c": 29.055}, "sites": [["K", "4e", 0, 0, 0.2975], ["K", "4e", 0, 0, 0.4315], ["Ni", "2a", 0, 0, 0], ["Ni", "4e", 0, 0, 0.1387], ["F", "4c", 0, 0.5, 0], ["F", "4e", 0, 0, 0.0691], ["F", "4e", 0, 0, 0.2073], ["F", "8g", 0, 0.5, 0.1377]], "relaxed_in": "r²SCAN+U (U = 2.4 eV on Ni)", "before_relaxation": {"source": "a calculated one from the Alexandria database", "space_group": "I4/mmm", "cell": {"a": 4.067, "c": 29.436}, "sites": [["K", "4e", 0, 0, 0.297], ["K", "4e", 0, 0, 0.4314], ["Ni", "2a", 0, 0, 0], ["Ni", "4e", 0, 0, 0.1388], ["F", "4c", 0, 0.5, 0], ["F", "4e", 0, 0, 0.0692], ["F", "4e", 0, 0, 0.2073], ["F", "8g", 0, 0.5, 0.1379]]}}, "notes_on_the_results": {"notes": ["Through its 6 F, Ni1 shares corners with 6 Ni (Ni–F–Ni 180°). Through its 6 F, Ni2 shares corners with 5 Ni (Ni–F–Ni 178 to 180°). That count leaves out K.", "The relaxed crystal is itself among the listed phases, one from Alexandria.", "Occupations of the d shells' natural orbitals, out of 1 for each spin, with U = 2.4 eV on Ni: Ni1, majority 1.00 × 3, 0.99 × 2 and minority 1.00 × 3, 0.11 × 2; Ni2, majority 1.00 × 4, 0.99 and minority 1.00 × 3, 0.11, 0.10."]}, "run_times": {"relaxation_and_ground_state": ["The learned potential PET-OMat, first guess at the structure, which DFT may not use (17 atoms): 11 s on 4 vCPUs (Intel Xeon).", "r²SCAN+U single point, 15 runs: from 6 s (17 atoms, 64 k-points, spin-polarised, light settings) to 46 s (34 atoms, 80 k-points, spin-polarised) on 4 vCPUs, summing to 6.1 min.", "r²SCAN+U relaxation (17 atoms, 49 k-points, spin-polarised, 5 steps): 21 s on 4 vCPUs (Intel Xeon 6975P-C).", "r²SCAN+U single point with band energies (34 atoms, 80 k-points, bands at 40 k-points, spin-polarised): 4.2 min on 4 vCPUs (Intel Xeon Platinum 8488C).", "r²SCAN+U single point with band energies (34 atoms, 80 k-points, bands at 10 k-points, spin-polarised): 3 s on one H100 GPU.", "Together these used 43 vCPU-minutes and 3 s of an H100."]}}